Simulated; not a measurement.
{"formula": "Ni6ZnAl", "space_group": "P-6m2", "property": "magnetocrystalline anisotropy and orbital moments", "method": {"name": "r²SCAN with spin–orbit coupling, in the projected form, by second variation, summed by tetrahedra, without the spins' canting", "program": "dft", "known_error": "On 20 ferromagnetic metals in our tests, given their measured structures and orders, it had the measured easy direction for 16 and the anisotropy constant within a factor of two for 10, but another order can reverse its sign. r²SCAN has no unique form for spins that can tilt. On 60 random magnets with small cells, in the DFT code but with smearing, older PAW data and coarser k-meshes, the spin–orbit part in its multicollinear form, which we trust less, differed from the projected form's by a median of 21%, and had the other sign for 6."}, "notes": ["The anisotropy is for 0 K, and includes the dipolar energy. We haven't tested the orbital moments against measurements.", "An element's sites are numbered as they come in the structure.", "The remaining notes are on the crystal's structure and ground state.", "r²SCAN can give a metal moments that are too large, or that the real one lacks, and can choose the wrong order."], "caution": "The crystal's structure or ground state is in some doubt; see the notes after the results.", "values": {"anisotropy_constant_MJ_per_m3": -0.36, "anisotropy_energy_meV_per_magnetic_atom": -0.033, "easy_plane_at_right_angles_to": "c", "direction_is_clear_of_the_k_point_error": true, "field_that_turns_it_out_of_the_plane_T": 2.7, "spin_magnetisation_T": 0.33, "orbital_moments_μB": {"spins along c": {"Ni1": 0.025, "Ni2": 0.027}, "spins along a": {"Ni1": 0.03, "Ni2": 0.03}}}, "structure": {"cell": {"a": 5.014, "c": 4.049}, "sites": [["Ni", "3j", 0.5028, 0.4972, 0], ["Ni", "3k", 0.8311, 0.1689, 0.5], ["Zn", "1a", 0, 0, 0], ["Al", "1d", "1/3", "2/3", 0.5]], "relaxed_in": "r²SCAN", "starting_structure": "a calculated one from the Open Quantum Materials Database"}, "ground_state": {"method": "r²SCAN", "program": "dft", "energy_above_hull_meV_per_atom": 25, "magnetic_order": "ferromagnetic"}, "notes_on_the_results": {"notes": ["Spin–orbit coupling is added to the collinear state by second variation. In r²SCAN the spin moments within atomic spheres are Ni1 0.47, Ni2 0.49, Al −0.03 μB.", "The spins lie in the plane at right angles to c. Along c they cost 0.0329 meV per magnetic atom more, so K = −0.359 MJ/m³, to within about 0.025 from the k-points and how they are summed.", "In meV per magnetic atom, the energy along a less that along c is made of −0.0377 from spin–orbit coupling in second variation with smearing, +0.0046 from removing the smearing and +0.0002 from the dipolar fields between the atoms (without a sample's shape). Half the change in each element's spin–orbit energy is Ni −0.0382, Zn +0.0009, Al +0.0001. That splits what two elements cause together equally between them, and would add up to the first part if second order were exact.", "Orbital moments are means over a site's atoms, projected on orthogonalised (Löwdin) atomic orbitals, in second variation, and positive where parallel to the atom's spin.", "As a magnet it has no easy axis, and so no magnetic hardness.", "The dipolar part is summed over the spin density of the run without spin–orbit coupling. It leaves out each atom's field on itself, taking an atom to be all the points that lie nearest to it.", "In its projected form, r²SCAN sees the spin density only along the direction that is being tested, so a tilt of the spins away from that direction has no exchange field. Symmetry lets the spins cant when they lie along some of these directions. The projected form leaves out the energy of that canting, which can exceed the whole anisotropy, and reverse its sign.", "The finest k-mesh has 15,552 points. The directions' energies are summed on it by tetrahedra, which have no smearing but converge more slowly with the k-mesh. The density, the spin and orbital moments and the elements' shares have a Gaussian smearing of 0.1 eV. The PAW data and the cutoff, of 528 eV, are the defaults of the DFT code.", "The remaining notes are on the crystal's structure and ground state.", "Another structure of this formula, one from Alexandria in space group P4/mmm, lies 13 meV per atom below the crystal."]}, "run_times": {"this_property": ["r²SCAN single point (8 atoms, 576 k-points, spin-polarised): 23 s on 4 vCPUs (Intel Xeon).", "NumPy and SciPy, dipolar sum over the spin density: 4 s on 4 vCPUs (Intel Xeon).", "r²SCAN single point with force-theorem magnetic anisotropy, continued from the converged state, 2 runs (8 atoms, 576 k-points, spin-polarised): 3.4 min (4,608-point k-mesh for the non-self-consistent bands) and 6.5 min (15,552-point k-mesh for the non-self-consistent bands) on 4 vCPUs (Intel Xeon).", "Together these used 41 vCPU-minutes."]}}